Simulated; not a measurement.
{"property": "core-level binding energies and their shifts (XPS)", "surface": "hydroxylated wurtzite ZnO(0001), with 5.6 bridging OH per nm²", "species": "What this step leaves on the surface.", "step": "First ligand exchange, on hydroxylated wurtzite ZnO(0001), with 5.6 bridging OH per nm²: Zr(NMe₂)₄ binds at O–H and loses NMe₂ as HNMe₂", "equation": "O–H* + Zr(NMe₂)₄ → O–Zr(NMe₂)₃* + HNMe₂", "notation": "A star marks what is bound to the surface. NMe₂ is dimethylamido.", "molecules": ["Zr(NMe₂)₄, tetrakis(dimethylamido)zirconium (TDMAZ)", "HNMe₂, dimethylamine"], "structure_from": "r²SCAN+rVV10 in our DFT code relaxed it, after a search with a learned potential. In that functional the step's energy is -3.11 eV, where a negative one is downhill. That doesn't show that the step occurs, and the product may have lower forms.", "series": ["Core levels after a step on several surfaces: Zr(NMe₂)₄ binds at X–H and loses NMe₂ as HNMe₂, changing the surface", "Core levels after a step on hydroxylated wurtzite ZnO(0001), with 5.6 bridging OH per nm²: M(NMe₂)₄ binds at O–H and loses NMe₂ as HNMe₂, changing the central atom M", "Core levels after a step on hydroxylated wurtzite ZnO(0001), with 5.6 bridging OH per nm²: ZrL₄ binds at O–H and loses L as HL, changing the ligand L", "Core levels after a step on hydroxylated wurtzite ZnO(0001), with 5.6 bridging OH per nm²: a precursor of Zr binds at O–H and loses NMe₂ as HNMe₂, changing the rest of the precursor"], "slab": "The slab was cut from the bulk crystal, with 4 bilayers, of which the lowest 2 are held. It has one OH for every two top Zn, at places that were sought with the learned potential PET-MAD and ranked in r²SCAN+rVV10. Its back has H on half of the O, which fills its bands. Here its cell has 54 O, 48 Zn, 29 H, Zr, 6 C and 3 N in all, on 1.08 nm², which makes 0.92 of the added species per nm². The slab is undoped, so the field of the crystal's spontaneous polarisation isn't screened by carriers.", "definition": "A binding energy is the energy that takes one electron out of that atom's core shell, with the other electrons relaxed and the nuclei held, as in the main line of an X-ray photoelectron spectrum (XPS). It counts from the clean face's vacuum level, with the substrate's own lines held where they are on the clean face, as spectra are aligned in practice. A measured spectrum counts from the sample's Fermi level, and so lies several eV lower, so it's the distances between the lines here, the substrate's included, that compare with one. A shift is this line less the other, so that a positive one is a higher binding energy. Its initial-state part is the change in the depth of the shell's Kohn–Sham level without a hole, and its final-state part is the rest, which is negative where the hole is better screened. Satellites, multiplets and vibrations are left out.", "method": "Plane-wave PAW DFT in VASP 6.6.1, in r²SCAN, HSE06 and PBEsol, all on that one structure, with a cutoff of 450 eV, real-space projectors, Gaussian smearing of 0.05 eV, the Γ point, and the Coulomb kernel cut off across the vacuum. The PAW files are O, Zn, H, Zr_sv, C and N_GW. Each energy is the difference of two self-consistent total energies, with and without the hole (ΔSCF). The hole is spherical and has no spin, and the rest of the core is frozen. The runs have no spin. The electron leaves the slab. Our own classical correction turns the thin slab, with a hole in every cell, into a thick solid with one hole. It treats the hole as a charge in a layered dielectric (after Komsa and Pasquarello, Phys. Rev. Lett. 110, 095505, 2013), whose permittivity is the slab's own answer to a field in r²SCAN. With a hole the bands' fillings are held, with few or no empty bands, so VASP's warnings of too few bands and of their order are expected. The energy is minimised until a step gains under 3 meV, or for at most 16 steps (twice, if those still gain over 30), in PBEsol from the ground state's orbitals, and then in each other functional from the last one's. That aims at the state which grows out of the ground state, though where the hole pulls an empty level down, electrons can drift into it. Charges are Bader's, from critic2, and count the hole's own. They're only a rough guide to a shift, since a hole makes its atom's basin swell, and the border between two atoms of one element moves easily. So a species' gain of Bader electrons overstates what the hole draws from the slab, most of all where its atom is bonded to the surface. A bond here is a distance within about 0.4 Å of the sum of two covalent radii.", "scale": "The calculation gives only differences, so each functional is made to match one measured line of each element, which no shift depends on: Zr 3d5/2 at 178.8 eV from the Fermi level in zirconium (as given by the X-Ray Data Booklet), with HSE06 made to match r²SCAN on ZrCl4 gas instead; N 1s at 405.52 eV in NH3 gas (as given by Jana and Herbert, 2023); C 1s at 290.84 eV in CH4 gas (as given by Wang and Chong, 2025); O 1s at 539.9 eV in H2O gas (as given by Ozaki et al., 2016); Zn 2p3/2 at 1021.8 eV from the Fermi level in zinc (as given by the X-Ray Data Booklet), with HSE06 made to match r²SCAN on ZnMe2 gas instead. ", "known_errors": "Our lab check was on OH, water and small molecules on oxides, half of them on TiO₂. r²SCAN missed 14 measured shifts between two lines of one element in one sample by 0.30 eV on average, or 11% of their mean size (HSE06 by 0.31 eV and PBEsol by 0.29 eV), and by 1.1 at most, and had the right sign in 14 of the 14 of 0.2 eV or more. It missed 4 distances between lines of unlike elements by 0.34 eV on average, or 0.16% (HSE06 by 0.26 eV and PBEsol by 0.53 eV), and by 0.5 at most. That met our own marks. It had no case like this one, with such a species on this sort of substrate, so these values' errors may be larger. A transition metal's own line in a compound is less sure: r²SCAN missed 6 measured shifts of Ti, Cr, Fe and Co between gases by 0.45 eV on average, or 18% (HSE06 by 0.30 eV). The scale of Zr and Zn is set in a metallic crystal, and carries over to other materials less well. On such scales r²SCAN's binding energies of gases were off from measurements by -0.1 to +0.1 eV for Sn, -1.2 to -0.3 eV for Ti, -1.1 to -0.3 eV for Cr, +0.3 to +0.4 eV for Fe and +0.2 to +0.9 eV for Co (at most 0.3%), and no other element was tested. A distance between such a line and another element's has that error too, and shifts between like compounds should be surer. On the molecules by which we chose the PAW files, r²SCAN's shifts differed on average from those of all-electron PySCF, whose whole core relaxes, by 0.05 eV for Zr (2%; 4 molecules; 0.05 eV in the final-state part alone), 0.04 eV for N (1%; 8 molecules; 0.02 eV in the final-state part alone), 0.05 eV for C (1%; 10 molecules; 0.03 eV in the final-state part alone), 0.03 eV for O (2%; 8 molecules; 0.05 eV in the final-state part alone) and 0.14 eV for Zn (6%; 3 molecules; 0.29 eV in the final-state part alone). In tests on a few insulators and semiconductors, a line moved by 0.03 eV on average and 0.16 at most with the holes twice as far apart, at the same coverage (21 holes, in PBEsol); by 0.03 eV on average and 0.10 at most with a thicker slab (9 holes, in PBEsol); by 0.01 eV on average and 0.08 at most with a finer k-mesh (15 holes, in PBEsol); by 0.03 eV on average and 0.13 at most with a cutoff of 600 eV and exact projectors (9 holes, in r²SCAN). Between our thin slabs of one compound, the distance of the substrate's own lines from each other varies by up to about 0.4 eV (0.7 in SrTiO₃). No shift of a surface species from a free molecule was checked against measurements, and such a one also has the error of the face's vacuum level. The lines are for this coverage, and include the field of the species in the other cells. In three PBEsol tests outside metals, a quarter of the coverage moved a line by 0.14 to 0.37 eV, or 14 to 27% of the species' change to the vacuum level. A line also depends on its structure: bonds 0.02 Å shorter moved one molecule's Hf 4f by 0.22 eV.", "doubts_on_the_structure": ["Each line's atom is described by its bonds in the structure that was used."], "not_calculated": "The lines of 1 further sort of atom in or beside the species.", "substrate": {"about": "Its own lines are of a hole on one atom near the clean slab's middle, which is only 5 Å under its outermost atoms, moved by their initial-state shifts to the mean of that element's atoms there.", "doubt": "This polar slab has a field of its own, which tilted the inner levels by about 0.14 eV a bilayer in a PBEsol test of one ending. That lowers the top's lines against the substrate's own by roughly 0.2 eV, which isn't taken out, and can be most of a shift.", "binding_energy_eV": {"Zn 2p3/2": {"r²SCAN": 1024.07, "HSE06": 1024.06, "PBEsol": 1024.09}, "O 1s": {"r²SCAN": 533.28, "HSE06": 533.11, "PBEsol": 533.52}}, "standard_deviation_of_those_atoms'_levels_in_r²SCAN_eV": {"Zn": 0.13, "O": 0.07}, "electronic_permittivity_in_the_slab's_middle_in_r²SCAN": 4.6, "change_of_the_vacuum_level_from_the_clean_face's_in_r²SCAN_eV": 0.94}, "lines": [{"line": "Zr 3d5/2", "atom": "Zr1", "which_is": "Zr in C6H18N3Zr, bonded to 3 N, and to 2 O of the surface", "atoms_like_it_with_itself": 1, "bond_lengths_ang": {"N": [2.06, 2.32, 2.35], "surface O": [1.88, 2.08]}, "height_over_the_clean_face's_outermost_heavy_atom_ang": 1.4, "binding_energy_eV": {"r²SCAN": 183.74, "HSE06": 183.69, "PBEsol": 183.51}, "shifts": [{"from": "free Zr(NMe2)4's Zr bonded to 4 N", "eV": {"r²SCAN": -1.48, "HSE06": -1.53, "PBEsol": -1.42}, "initial-state_part_in_r²SCAN_eV": -0.73, "final-state_part_in_r²SCAN_eV": -0.75}], "in_r²SCAN": {"bader_charge_without_and_with_the_hole_e": [2.46, 2.44], "species'_gain_of_bader_electrons_with_the_hole": 0.47, "correction_for_the_hole's_images_already_included_eV": 3.4}}, {"line": "N 1s", "atom": "N2", "which_is": "N in C6H18N3Zr, bonded to 2 C and Zr, and to Zn of the surface", "atoms_like_it_with_itself": 2, "bond_lengths_ang": {"C": [1.47, 1.47], "Zr": [2.35], "surface Zn": [2.16]}, "height_over_the_clean_face's_outermost_heavy_atom_ang": 1.2, "binding_energy_eV": {"r²SCAN": 400.89, "HSE06": 400.9, "PBEsol": 401.11}, "shifts": [{"from": "free Zr(NMe2)4's N bonded to 2 C and Zr", "eV": {"r²SCAN": -1.96, "HSE06": -1.97, "PBEsol": -1.91}, "initial-state_part_in_r²SCAN_eV": -0.88, "final-state_part_in_r²SCAN_eV": -1.08}], "in_r²SCAN": {"bader_charge_without_and_with_the_hole_e": [-1.21, -1.19], "species'_gain_of_bader_electrons_with_the_hole": 0.24, "range_of_the_like_atoms'_initial-state_shifts_from_this_one_eV": [0.0, 0.3], "correction_for_the_hole's_images_already_included_eV": 3.35}}, {"line": "C 1s", "atom": "C3", "which_is": "C in C6H18N3Zr, bonded to 3 H and N", "atoms_like_it_with_itself": 6, "bond_lengths_ang": {"H": [1.09, 1.1, 1.1], "N": [1.46]}, "height_over_the_clean_face's_outermost_heavy_atom_ang": 1.4, "binding_energy_eV": {"r²SCAN": 288.64, "HSE06": 288.67, "PBEsol": 288.61}, "shifts": [{"from": "free Zr(NMe2)4's C bonded to 3 H and N (the mean of 8 such atoms, at 290.89 eV in r²SCAN, which lie from 290.81 to 290.98)", "eV": {"r²SCAN": -2.25, "HSE06": -2.25, "PBEsol": -2.26}, "initial-state_part_in_r²SCAN_eV": -1.0, "final-state_part_in_r²SCAN_eV": -1.25}], "in_r²SCAN": {"bader_charge_without_and_with_the_hole_e": [0.29, -0.79], "species'_gain_of_bader_electrons_with_the_hole": 0.15, "range_of_the_like_atoms'_initial-state_shifts_from_this_one_eV": [-0.25, 0.16], "correction_for_the_hole's_images_already_included_eV": 3.32}}, {"line": "N 1s", "atom": "N4", "which_is": "N in C6H18N3Zr, bonded to 2 C and Zr", "atoms_like_it_with_itself": 1, "bond_lengths_ang": {"C": [1.44, 1.45], "Zr": [2.06]}, "height_over_the_clean_face's_outermost_heavy_atom_ang": 3.4, "binding_energy_eV": {"r²SCAN": 401.02, "HSE06": 401.02, "PBEsol": 401.25}, "shifts": [{"from": "free Zr(NMe2)4's N bonded to 2 C and Zr", "eV": {"r²SCAN": -1.83, "HSE06": -1.86, "PBEsol": -1.76}, "initial-state_part_in_r²SCAN_eV": -0.96, "final-state_part_in_r²SCAN_eV": -0.87}], "in_r²SCAN": {"bader_charge_without_and_with_the_hole_e": [-1.29, -1.22], "species'_gain_of_bader_electrons_with_the_hole": 0.24, "correction_for_the_hole's_images_already_included_eV": 3.63}}, {"line": "O 1s", "atom": "O5", "which_is": "surface O bonded to H and Zn, and to Zr of the species", "atoms_like_it_with_itself": 1, "bond_lengths_ang": {"H": [0.99], "Zn": [1.99], "species Zr": [2.08]}, "hydrogen_bonds": ["donated to O, 1.73 Å from the H"], "height_over_the_clean_face's_outermost_heavy_atom_ang": 0.5, "binding_energy_eV": {"r²SCAN": 534.22, "HSE06": 534.15, "PBEsol": 534.29}, "shifts": [{"from": "the substrate's own line", "eV": {"r²SCAN": 0.95, "HSE06": 1.04, "PBEsol": 0.77}, "initial-state_part_in_r²SCAN_eV": 0.06, "final-state_part_in_r²SCAN_eV": 0.89}], "in_r²SCAN": {"bader_charge_without_and_with_the_hole_e": [-1.37, -0.85], "correction_for_the_hole's_images_already_included_eV": 3.23}}, {"line": "Zn 2p3/2", "atom": "Zn6", "which_is": "surface Zn bonded to 3 O, and to N of the species", "atoms_like_it_with_itself": 1, "bond_lengths_ang": {"O": [2.1, 2.11, 2.2], "species N": [2.16]}, "height_over_the_clean_face's_outermost_heavy_atom_ang": -0.7, "binding_energy_eV": {"r²SCAN": 1024.07, "HSE06": 1024.1, "PBEsol": 1023.98}, "shifts": [{"from": "the substrate's own line", "eV": {"r²SCAN": 0.0, "HSE06": 0.04, "PBEsol": -0.1}, "initial-state_part_in_r²SCAN_eV": -0.3, "final-state_part_in_r²SCAN_eV": 0.3}], "in_r²SCAN": {"bader_charge_without_and_with_the_hole_e": [1.33, 1.87], "correction_for_the_hole's_images_already_included_eV": 3.12}}, {"line": "Zn 2p3/2", "atom": "Zn7", "which_is": "surface Zn bonded to 3 O, and to N of the species", "atoms_like_it_with_itself": 1, "bond_lengths_ang": {"O": [1.98, 2.03, 2.03], "species N": [2.02]}, "height_over_the_clean_face's_outermost_heavy_atom_ang": -1.1, "binding_energy_eV": {"r²SCAN": 1024.23, "HSE06": 1024.27, "PBEsol": 1024.19}, "shifts": [{"from": "the substrate's own line", "eV": {"r²SCAN": 0.16, "HSE06": 0.21, "PBEsol": 0.1}, "initial-state_part_in_r²SCAN_eV": 0.2, "final-state_part_in_r²SCAN_eV": -0.04}], "in_r²SCAN": {"bader_charge_without_and_with_the_hole_e": [1.24, 1.81], "correction_for_the_hole's_images_already_included_eV": 3.1}}, {"line": "O 1s", "atom": "O8", "which_is": "surface O bonded to Zn, and to Zr of the species", "atoms_like_it_with_itself": 1, "bond_lengths_ang": {"Zn": [1.94], "species Zr": [1.88]}, "hydrogen_bonds": ["accepted from O, 2.01 Å from the H"], "height_over_the_clean_face's_outermost_heavy_atom_ang": 0.5, "binding_energy_eV": {"r²SCAN": 532.54, "HSE06": 532.4, "PBEsol": 532.77}, "shifts": [{"from": "the substrate's own line", "eV": {"r²SCAN": -0.74, "HSE06": -0.71, "PBEsol": -0.75}, "initial-state_part_in_r²SCAN_eV": -0.82, "final-state_part_in_r²SCAN_eV": 0.08}], "in_r²SCAN": {"bader_charge_without_and_with_the_hole_e": [-1.22, -0.76], "correction_for_the_hole's_images_already_included_eV": 3.29}}, {"line": "O 1s", "atom": "O9", "which_is": "surface O bonded to H and 2 Zn", "atoms_like_it_with_itself": 1, "bond_lengths_ang": {"H": [0.96], "Zn": [2.08, 2.11]}, "hydrogen_bonds": ["accepted from O, 1.73 Å from the H"], "height_over_the_clean_face's_outermost_heavy_atom_ang": 0.1, "binding_energy_eV": {"r²SCAN": 534.65, "HSE06": 534.58, "PBEsol": 534.74}, "shifts": [{"from": "the substrate's own line", "eV": {"r²SCAN": 1.37, "HSE06": 1.46, "PBEsol": 1.21}, "initial-state_part_in_r²SCAN_eV": 0.4, "final-state_part_in_r²SCAN_eV": 0.97}], "in_r²SCAN": {"bader_charge_without_and_with_the_hole_e": [-1.27, -0.83], "correction_for_the_hole's_images_already_included_eV": 3.14}}], "agreement_of_the_functionals": {"shifts_whose_sign_they_agree_on": 8, "shifts_whose_sign_they_disagree_on": 0, "other_shifts_within_0.1_eV_of_zero_in_one_or_more": 1, "their_mean_span": "0.12 eV, or 10% of the shifts' mean size"}, "clean_face's_top_atoms'_binding_energies_in_r²SCAN_eV": ["O bonded to H and 3 Zn, 0.0 Å deep: 534.63", "Zn bonded to 5 O, 1.1 Å deep: 1024.53", "Zn bonded to 4 O, 1.4 Å deep: 1024.38", "O bonded to 4 Zn, 1.7 Å deep: 533.29", "O bonded to 4 Zn, 2.1 Å deep: 533.06"], "structure": {"about": "In Å, with z along the outward normal. The atoms with lines are numbered, and the rest of the species and the slab's nearest atoms follow.", "cell_ang": [[11.174, 0.0, 0.0], [-5.587, 9.677, 0.0], [0.0, 0.0, 26.0]], "atoms": ["Zr1 0.00 0.00 0.00", "N2 -2.34 -0.11 -0.22", "C3 2.96 1.01 0.03", "N4 0.32 0.16 2.03", "O5 -0.12 -1.87 -0.89", "Zn6 -3.39 -0.11 -2.11", "Zn7 2.24 -0.10 -2.53", "O8 -0.06 1.68 -0.85", "O9 0.88 -4.32 -1.27", "C 2.91 -1.35 0.01", "N 2.26 -0.15 -0.52", "H 3.97 -1.42 -0.30", "H 2.89 -1.37 1.11", "H 2.40 -2.25 -0.35", "H 2.96 1.00 1.13", "H 2.49 1.94 -0.30", "H 4.02 1.03 -0.29", "C -2.67 1.07 0.59", "C -2.65 -1.28 0.60", "H -2.50 1.99 0.04", "H -2.07 1.11 1.51", "H -3.72 1.04 0.93", "H -2.46 -2.20 0.05", "H -2.04 -1.31 1.52", "H -3.69 -1.27 0.94", "C 0.41 1.36 2.82", "C 0.47 -1.04 2.83", "H -0.38 1.41 3.58", "H 1.37 1.44 3.34", "H 0.31 2.25 2.18", "H 0.41 -1.94 2.20", "H 1.44 -1.06 3.35", "H -0.31 -1.12 3.60", "H 1.17 -4.94 -0.60", "H 0.26 -2.78 -0.80", "H -4.72 1.96 -0.45", "Zn -0.57 1.54 -2.72", "O 0.42 -0.09 -3.31", "Zn -0.60 -1.69 -2.82", "H 0.61 3.57 -0.76", "O 3.15 1.61 -3.12", "O 3.17 -1.80 -3.14", "Zn -0.48 -4.81 -2.76", "H -4.76 -2.35 -0.51", "O -2.48 -1.65 -3.21", "O -2.45 1.43 -3.21", "Zn 2.14 -3.45 -2.73", "O -5.23 -0.09 -3.30", "O -4.61 -1.99 -1.38", "O -4.62 1.82 -1.39", "O 0.37 -3.22 -3.53", "Zn -6.09 1.57 -2.74", "Zn -6.07 -1.77 -2.75", "Zn 2.09 3.26 -2.67", "O 0.97 4.30 -1.30", "Zn -3.51 2.99 -2.72", "O 0.36 3.02 -3.56"]}, "run_times": ["the ground state of a slab in VASP, in PBEsol and then r²SCAN and then HSE06, with its answer to a field (141 atoms): 3,132 s on 16 vCPUs (AMD EPYC).", "a core hole of a slab in VASP, in PBEsol and then r²SCAN and then HSE06, 9 runs (141 atoms): 1,280 to 2,311 s each on 16 vCPUs (AMD EPYC, Intel Xeon)."]}